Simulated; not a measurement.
{"formula": "LiTa3O8", "space_group": "C2/c", "property": "electronic permittivity and Born charges", "method": {"name": "HSE06 perturbation theory, with the ions held, on the structure from r²SCAN", "program": "dft", "known_error": "In our tests of HSE06 on 19 crystals without moments, the electronic permittivity was typically 2% from the measured one, and at worst 35% too low."}, "notes": ["The indices and the reflectance, at normal incidence, hold well below the gap and above the vibrations, and the polarisability is by Clausius and Mossotti's relation. A single permittivity is a mean over directions, and the single index and the reflectance follow from the mean electronic permittivity. The principal indices are listed lowest first, and the birefringence is their spread.", "Tensors have x along a and y in the plane of a and b, and a Born tensor is that of the atom at its site's listed position, with a row for each direction of the field. An element's sites are numbered in the structure's order.", "The structure's stability wasn't tested in HSE06.", "The values leave out spin–orbit coupling.", "The remaining notes are on the crystal's structure and ground state.", "In a wide-gap oxide of Ti, V, Nb, Ta, Mo or W, the gap in r²SCAN is typically 0 to 15% below the measured edge of absorption, by our tests."], "caution": "The crystal's structure or ground state is in some doubt; see the notes after the results.", "values": {"electronic_permittivity": 4.42, "refractive_index": 2.1, "principal_refractive_indices": [2.06, 2.073, 2.17], "birefringence": 0.109, "reflectance_below_the_gap": 0.126, "electronic_polarisability_Å3_per_formula_unit": 17.5, "electronic_permittivity_tensor": [[4.39, 0, 0.22], [0, 4.3, 0], [0.22, 0, 4.56]], "born_charges_e": [{"site": "Li", "mean": 1.32, "tensor": [[1.43, 0, 0], [0, 1.21, 0], [-0.03, 0, 1.31]]}, {"site": "Ta1", "mean": 7.39, "tensor": [[8.2, 0, 0.18], [0, 6.99, 0], [0.56, 0, 6.97]]}, {"site": "Ta2", "mean": 6.28, "tensor": [[5.66, -0.66, 0.6], [0.2, 6.15, -1.12], [0.48, 1.09, 7.03]]}, {"site": "O1", "mean": -2.71, "tensor": [[-2.94, -0.62, -1.87], [-0.9, -1.83, -0.66], [-1.95, -0.61, -3.35]]}, {"site": "O2", "mean": -2.78, "tensor": [[-3.1, 2.33, -0.32], [1.97, -3.62, 0.28], [-0.35, 0.18, -1.61]]}, {"site": "O3", "mean": -2.71, "tensor": [[-2.75, -1.12, 1.11], [-1.27, -2.49, 0.35], [1.2, 0.23, -2.89]]}, {"site": "O4", "mean": -2.44, "tensor": [[-1.69, 0.26, 0.38], [0.17, -2.31, 1.21], [0.34, 1.4, -3.32]]}]}, "structure": {"cell": {"a": 9.429, "b": 11.565, "c": 5.045, "beta": 90.94}, "sites": [["Li", "4e", 0, 0.1572, 0.25], ["Ta", "4e", 0, 0.6692, 0.25], ["Ta", "8f", 0.2406, 0.0868, 0.7463], ["O", "8f", 0.1166, 0.3219, 0.0754], ["O", "8f", 0.1167, 0.197, 0.6048], ["O", "8f", 0.1325, 0.4366, 0.5818], ["O", "8f", 0.1461, 0.0491, 0.064]], "relaxed_in": "r²SCAN", "starting_structure": "a measured one from the Crystallography Open Database"}, "ground_state": {"method": "r²SCAN", "program": "dft", "energy_above_hull_meV_per_atom": 0, "magnetic_order": "none"}, "notes_on_the_results": {"notes": ["The field's k-mesh was a little too coarse. So the response is corrected by two thirds of the change that r²SCAN shows from that mesh to a converged one, since HSE06's electronic permittivity changed by about that share in our tests. Uncorrected, its mean is 4.38.", "The remaining notes are on the crystal's structure and ground state.", "The crystal's relaxation moved far from the starting structure.", "Learned potentials relaxed some other structures of this formula and put them higher, and DFT didn't calculate them, so one may still be lower."]}, "run_times": {"this_property": ["HSE06 single point (24 atoms, 12 k-points): 25 s on 16 vCPUs (AMD EPYC).", "HSE06 DFPT permittivity and Born charges with their ground state (24 atoms, 12 k-points): 4.3 min on 16 vCPUs (AMD EPYC).", "r²SCAN DFPT permittivity and Born charges with their ground state, 2 runs (24 atoms): 27 s (12 k-points) and 2.9 min (36 k-points, 288-point k-mesh for the field's response in a reduced basis) on 16 vCPUs (AMD EPYC).", "Together these used 2.2 vCPU-hours."]}}